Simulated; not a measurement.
{"formula": "La2Au5Al3", "space_group": "Ibam", "property": "Bader charges", "method": {"name": "r²SCAN, with Bader's analysis of the density", "program": "our DFT code", "known_error": "In our tests on over 100 crystals, our DFT code's and VASP's mean charges of an element differed by 0.01 e in the median, and by about 0.3 e at most, in perchlorates, where our DFT code's match a calculation with all the electrons."}, "notes": ["Sites are numbered by element in the order of the structure's list, and are given only where an element's atoms differ by 0.05 e or more.", "A Bader charge is not an oxidation state: in a salt it's usually smaller, and in an alloy it also counts how the atoms share the space.", "Our own script averages the atoms' charges, and gives any maximum of the density on a bond between two like atoms of a non-metal or metalloid to those atoms.", "Electrons between the atoms, as in an electride, count as an atom's unless the density has a maximum there.", "The values leave out spin–orbit coupling."], "values": {"mean_charges_e": {"La": 1.67, "Au": -1.66, "Al": 1.65}, "charges_of_unlike_sites_e": {"Au1": -1.91, "Au2": -1.26, "Au3": -1.93, "Al1": 1.6, "Al2": 1.68}, "mean_basin_volumes_Å3": {"La": 22.1, "Au": 28.3, "Al": 8.7}}, "structure": {"cell": {"a": 10.684, "b": 12.429, "c": 6.383}, "sites": [["La", "8j", 0.2362, 0.1314, 0], ["Au", "4a", 0, 0, 0.25], ["Au", "8g", 0, 0.2605, 0.25], ["Au", "8j", 0.1533, 0.3967, 0], ["Al", "4b", 0.5, 0, 0.25], ["Al", "8j", 0.1138, 0.8703, 0]], "relaxed_in": "r²SCAN", "starting_structure": "a calculated one from the Alexandria database"}, "ground_state": {"method": "r²SCAN", "program": "our DFT code", "energy_above_hull_meV_per_atom": 43, "magnetic_order": "none"}, "run_times": {"this_property": ["Our DFT code, r²SCAN single point with Bader charges (20 atoms, 256 k-points): 24 s on 16 vCPUs (AMD EPYC)."]}}